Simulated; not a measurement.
{"formula": "C12H11NO7", "space_group": "P-1", "property": "band gap", "method": {"name": "HSE06, without phonons or spin–orbit coupling, but for the values that name the coupling", "program": "dft", "known_error": ""}, "notes": ["Coordinates of k are in the reciprocal axes of the conventional cell."], "structure": {"cell": {"a": 7.648, "b": 7.768, "c": 11.552, "alpha": 80.84, "beta": 76.67, "gamma": 62.11}, "sites": [["C", "2i", 0.0181, 0.19, 0.1373], ["C", "2i", 0.0513, 0.6909, 0.0613], ["C", "2i", 0.0691, 0.1699, 0.0142], ["C", "2i", 0.0795, 0.9473, 0.324], ["C", "2i", 0.143, 0.9933, 0.6395], ["C", "2i", 0.1555, 0.6487, 0.8154], ["C", "2i", 0.1538, 0.0397, 0.214], ["C", "2i", 0.222, 0.5321, 0.0119], ["C", "2i", 0.2222, 0.7432, 0.3635], ["C", "2i", 0.277, 0.509, 0.8901], ["C", "2i", 0.2495, 0.4689, 0.4906], ["C", "2i", 0.4034, 0.0474, 0.6769], ["H", "2i", 0.0123, 0.703, 0.1566], ["H", "2i", 0.1946, 0.6313, 0.7203], ["H", "2i", 0.1462, 0.4269, 0.5551], ["H", "2i", 0.2046, 0.046, 0.9774], ["H", "2i", 0.3059, 0.9499, 0.1691], ["H", "2i", 0.3551, 0.4822, 0.5333], ["H", "2i", 0.3314, 0.3651, 0.4213], ["H", "2i", 0.4116, 0.3847, 0.8539], ["H", "2i", 0.4125, 0.143, 0.7316], ["H", "2i", 0.4519, 0.08, 0.5834], ["H", "2i", 0.4931, 0.895, 0.7027], ["O", "2i", 0.1242, 0.6573, 0.4387], ["O", "2i", 0.1419, 0.0901, 0.3301], ["O", "2i", 0.193, 0.0907, 0.6997], ["O", "2i", 0.2573, 0.874, 0.5682], ["O", "2i", 0.3008, 0.4098, 0.1984], ["O", "2i", 0.4021, 0.6736, 0.3307], ["O", "2i", 0.4848, 0.2326, 0.0486], ["N", "2i", 0.3444, 0.3816, 0.0918]], "relaxed_in": "r²SCAN+rVV10", "starting_structure": "a measured one from the Crystallography Open Database"}, "values": {"band_gap_eV": 3.6, "gap_type": "direct", "valence_top_at": "zone-boundary point k = (0, 0.5, 0)", "conduction_bottom_at": "zone-boundary point k = (0, 0.5, 0)", "least_direct_gap_eV": 3.6, "band_gap_with_spin_orbit_eV": 3.6}, "ground_state": {"method": "r²SCAN+rVV10", "program": "dft", "energy_above_hull_meV_per_atom": 378, "band_gap_eV": 2.79, "magnetic_order": "none"}, "notes_on_the_results": {"notes": ["The conduction bands are as low at a point near k = (0, 0.22, −0.11), to within 0.01 eV.", "Spin–orbit coupling doesn't change the gap in r²SCAN on this structure, and so is taken not to change HSE06's."]}, "run_times": {"this_property": ["HSE06 single point with band energies (62 atoms, 18 k-points, bands at 8 k-points): 32 s on 32 vCPUs (AMD EPYC).", "r²SCAN single point, 2 runs (62 atoms): 9 s (18 k-points) and 12 s (75 k-points) on 16 vCPUs (AMD EPYC).", "r²SCAN single point with band energies, 2 runs (62 atoms, 18 k-points): 13 s (bands at 53 k-points) and 22 s (bands at 90 k-points) on 16 vCPUs (AMD EPYC).", "r²SCAN+SOC single point with band energies (62 atoms, 18 k-points, with a search for the band edges over many further k-points): 25 s on 16 vCPUs (AMD EPYC).", "Together these used 39 vCPU-minutes.", "Of these, the runs added for a study of the band edges with spin–orbit coupling (methods run: r²SCAN, r²SCAN+SOC) used 22 vCPU-minutes.", "A calculation may also rest on runs that weren't added for it."]}}